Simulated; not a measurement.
{"formula": "RbAgGeF6", "space_group": "P312", "property": "electric field gradients and quadrupole couplings", "method": {"name": "r²SCAN", "program": "dft", "known_error": "In our tests on 74 crystals, 83 quadrupole couplings of various elements lay typically 10% from the measured ones, and within 25% four times in five, though small ones can be far off."}, "notes": ["The gradients are for atoms at rest. Vzz is the tensor's principal value of largest size. A coupling is the size of eQVzz/h, for the isotope's tabulated quadrupole moment Q (Stone, IAEA, INDC(NDS)-0833, 2021).", "The remaining notes are on the crystal's structure and ground state.", "r²SCAN puts Cu's and Ag's filled d levels too high, so such a compound's gap is typically 1 to 2 eV too narrow, and can close."], "structure": {"cell": {"a": 5.867, "c": 5.489}, "sites": [["Rb", "1a", 0, 0, 0], ["Ag", "1d", "1/3", "2/3", 0.5], ["Ge", "1f", "2/3", "1/3", 0.5], ["F", "6l", 0.4164, 0.0792, 0.689]], "relaxed_in": "r²SCAN", "starting_structure": "a calculated one from the Alexandria database"}, "values": {"sites": {"Rb": {"Vzz_1e21_V_per_m2": -1.0, "asymmetry": 0.0, "Vzz_axis": "along c", "isotope": "87Rb", "quadrupole_coupling_size_MHz": 3.24, "highest_NQR_line_MHz": 1.62}, "Ag": {"Vzz_1e21_V_per_m2": 6.41, "asymmetry": 0.0}, "Ge": {"Vzz_1e21_V_per_m2": 0.24, "asymmetry": 0.0, "isotope": "73Ge", "quadrupole_coupling_size_MHz": 1.13, "highest_NQR_line_MHz": 0.188}, "F": {"Vzz_1e21_V_per_m2": 12.8, "asymmetry": 0.27}}}, "ground_state": {"method": "r²SCAN", "program": "dft", "energy_above_hull_meV_per_atom": 23, "magnetic_order": "none"}, "run_times": {"this_property": ["r²SCAN single point with electric field gradients (9 atoms, 7×7×7 k-mesh): 22 s on 4 vCPUs (Intel Xeon)."]}}